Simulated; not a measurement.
{"formula": "C20H28NiS6", "space_group": "P-1", "property": "band gap", "method": {"name": "HSE06, without phonons or spin–orbit coupling, but for the values that name the coupling", "program": "dft", "known_error": ""}, "notes": ["Coordinates of k are in the reciprocal axes of the conventional cell."], "structure": {"cell": {"a": 5.555, "b": 8.234, "c": 12.189, "alpha": 96.82, "beta": 98.5, "gamma": 100.03}, "sites": [["Ni", "1a", 0, 0, 0], ["C", "2i", 0.0356, 0.5103, 0.2852], ["C", "2i", 0.0651, 0.3445, 0.6588], ["C", "2i", 0.1759, 0.6165, 0.7838], ["C", "2i", 0.2324, 0.576, 0.2178], ["C", "2i", 0.2851, 0.953, 0.6225], ["C", "2i", 0.3112, 0.7721, 0.6284], ["C", "2i", 0.3395, 0.7355, 0.7474], ["C", "2i", 0.4631, 0.1832, 0.1639], ["C", "2i", 0.4786, 0.272, 0.4304], ["C", "2i", 0.488, 0.2385, 0.0606], ["H", "2i", 0.0875, 0.7509, 0.3896], ["H", "2i", 0.1223, 0.449, 0.3511], ["H", "2i", 0.1652, 0.2869, 0.7226], ["H", "2i", 0.1309, 0.9825, 0.662], ["H", "2i", 0.1579, 0.6488, 0.1562], ["H", "2i", 0.1387, 0.6922, 0.5826], ["H", "2i", 0.1917, 0.3865, 0.6027], ["H", "2i", 0.2519, 0.9743, 0.5351], ["H", "2i", 0.3021, 0.4752, 0.1741], ["H", "2i", 0.3, 0.1935, 0.3909], ["H", "2i", 0.3889, 0.6591, 0.2734], ["H", "2i", 0.4537, 0.0397, 0.6655], ["H", "2i", 0.4645, 0.4019, 0.4272], ["H", "2i", 0.4875, 0.7461, 0.4817], ["S", "2i", 0.201, 0.0408, 0.1677], ["S", "2i", 0.2519, 0.6076, 0.9267], ["S", "2i", 0.2775, 0.164, 0.9426]], "relaxed_in": "r²SCAN+rVV10", "starting_structure": "a measured one from the Crystallography Open Database"}, "values": {"band_gap_eV": 0.83, "gap_type": "direct", "valence_top_at": "zone-boundary point k = (0.5, −0.5, 0)", "conduction_bottom_at": "zone-boundary point k = (0.5, −0.5, 0)", "least_direct_gap_eV": 0.83, "band_gap_with_spin_orbit_eV": 0.83}, "ground_state": {"method": "r²SCAN+rVV10", "program": "dft", "energy_above_hull_meV_per_atom": 93, "band_gap_eV": 0.66, "magnetic_order": "none"}, "notes_on_the_results": {"notes": ["The conduction bands are as low at the zone-boundary point k = (−0.5, 0.5, 0.5), to within 0.01 eV.", "Spin–orbit coupling doesn't change the gap in r²SCAN on this structure, and so is taken not to change HSE06's."]}, "run_times": {"this_property": ["HSE06 single point with band energies (55 atoms, 30 k-points, bands at 6 k-points): 49 s on 32 vCPUs (AMD EPYC).", "HSE06 single point (55 atoms, 30 k-points): 40 s on 32 vCPUs (AMD EPYC).", "r²SCAN single point, 2 runs (55 atoms): 6 s (20 k-points) and 21 s (84 k-points) on 16 vCPUs (AMD EPYC).", "r²SCAN single point with band energies, 2 runs (55 atoms, 48 k-points): 20 s (bands at 45 k-points) and 26 s (bands at 154 k-points) on 16 vCPUs (AMD EPYC).", "r²SCAN+SOC single point with band energies (55 atoms, 30 k-points, with a search for the band edges over many further k-points): 29 s on 16 vCPUs (AMD EPYC).", "Together these used 75 vCPU-minutes.", "Of these, the runs added for a study of the band edges with spin–orbit coupling (methods run: r²SCAN, r²SCAN+SOC) used 27 vCPU-minutes.", "A calculation may also rest on runs that weren't added for it."]}}